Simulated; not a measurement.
{"formula": "Bi2GeTe4", "space_group": "R-3m", "property": "vacancy", "of": {"defect": "Ge vacancy", "charge": 0}, "method": {"name": "r²SCAN+rVV10 supercell, relaxed in a fixed cell", "program": "dft", "known_error": "In 25 pure metals the vacancy's energy was 0.3 eV from the measured one on average and up to 1.1 eV off, and five vacancies other than O's in compounds with a gap were 0.2 to 1.1 eV too low; no alloy or metallic compound was checked, and of magnetic compounds only two oxides, whose O vacancies were 0.3 and 0.9 eV too high."}, "notes": ["It is in a supercell of 63 atoms that repeats every 13.0 Å.", "This functional tends to spread holes that may really be localised, with a distortion and a deep level, and no starting structure was made to localise a single one.", "Only the neutral defect was calculated, though in a crystal with a gap a charged one may cost less.", "The values leave out spin–orbit coupling.", "The remaining notes are on the crystal's structure and ground state.", "Without spin–orbit coupling, the gap in r²SCAN+rVV10 of a compound of Pb, Bi or Po can be far wider than the real one, as it is in PbTe and Bi₂Te₃.", "With spin–orbit coupling a gap in r²SCAN+rVV10 is usually too narrow, so it needn't be nearer the real one than the gap without."], "caution": "Some of these results are doubtful; see the notes after them.", "structure": {"cell": {"a": 4.335, "c": 41.922}, "sites": [["Bi", "6c", 0, 0, 0.4225], ["Ge", "3a", 0, 0, 0], ["Te", "6c", 0, 0, 0.1308], ["Te", "6c", 0, 0, 0.294]], "relaxed_in": "r²SCAN+rVV10", "starting_structure": "a calculated one from the Materials Project"}, "values": {"formation_energy_with_its_atom_put_in_its_element_eV": 0.63, "the_same_with_no_atom_moved_eV": 0.79, "element_as": "Ge (space group Fd-3m)", "change_of_net_moment_muB": 0.0}, "ground_state": {"method": "r²SCAN+rVV10", "program": "dft", "energy_above_hull_meV_per_atom": 22, "magnetic_order": "none"}, "notes_on_the_results": {"notes": ["Relaxing moves the nearest atoms: 6 Te by 0.01 Å outwards.", "The crystal's gap in r²SCAN+rVV10 is 0.79 eV, and the vacancy leaves 2.0 holes in the valence band or near it. Electrons or holes crowd the band of so small a cell, and an estimate of that, 0.28 eV, has been taken off the energy. Even so, the vacancy's energy can lie 0.5 eV from a lone one's.", "A learned potential (PET-OMat) gave DFT its first guess, and found no other low minimum by pushing the atoms around this vacancy. Two further starting structures for DFT had a new bond between two of the vacancy's anions. Those gave no clearly lower form.", "The crystal lies above a mixture that has elemental Ge, so Ge's chemical potential in it may be above the element's, which would raise the energy by as much."]}, "run_times": {"this_property": ["The learned potential PET-OMat, relaxations of a supercell with a vacancy (62 atoms, 1 defect position): 29 s on 16 vCPUs (AMD EPYC).", "r²SCAN+rVV10 relaxation in a fixed cell, 4 runs (6 k-points): from 38 s (63 atoms, 6 steps) to 1.7 min (62 atoms, 7 steps) on 16 vCPUs (AMD EPYC), summing to 4.8 min.", "r²SCAN+rVV10 single point, 8 runs (62 atoms): from 26 s (6 k-points) to 1.8 min (6 k-points, spin-polarised) on 16 vCPUs (AMD EPYC), summing to 9.5 min.", "r²SCAN+rVV10 single point, 2 runs (7 atoms): 13 s (243 k-points) and 24 s (54 k-points) on 4 vCPUs.", "Together these used 4.0 vCPU-hours.", "Its runs, timed or not, include those on the perfect crystal, but not any shared ones behind its element's energy."]}}